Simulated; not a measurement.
{"formula": "AgTaO3", "space_group": "R3c", "property": "an insulator's gap by GW with its levels iterated, and r²SCAN's screening held", "method": {"name": "evGW₀, starting from the crystal as relaxed in r²SCAN", "program": "VASP 6.6.1; our DFT code", "as_run": ["evGW₀, by VASP on top of our DFT code's G₀W₀, on the structure that r²SCAN relaxed in our DFT code, without spin–orbit coupling or phonons. The levels in G are iterated, while the orbitals and the screening stay r²SCAN's."], "by_quantity": ["band gap, least direct gap: evGW₀"], "in_general": "The quasiparticle levels are put back into the Green's function until they reproduce themselves, while the orbitals and the screening stay r²SCAN's. That suits s and p semiconductors, and fails where r²SCAN's bands are poor. Spin–orbit coupling and phonons are left out. On nine simple solids it missed measured gaps, with phonons' effect removed, by 0.1 eV on average and 0.4 at worst. Those tests extrapolated the basis, where this calculation takes our DFT code's correction for it, and their errors needn't hold where compact d or f levels form a band edge. Our DFT code calculates the first step and VASP the further cycles. Our own scripts extrapolate the first step in k-points, apply our DFT code's correction for the incomplete basis, add the cycles' change, and interpolate onto denser bands."}, "notes": ["evGW₀, by VASP on top of our DFT code's G₀W₀, on the structure that r²SCAN relaxed in our DFT code, without spin–orbit coupling or phonons. The levels in G are iterated, while the orbitals and the screening stay r²SCAN's."], "caution": "Some of these results are doubtful; see the notes after them.", "values": {"band_gap_by_evGW₀_in_eV": 4.12, "least_direct_gap_by_evGW₀_in_eV": 4.25}, "structure": {"cell": {"a": 5.522, "c": 13.766}, "sites": [["Ag", "6a", 0, 0, 0], ["Ta", "6a", 0, 0, 0.2511], ["O", "18b", -0.0006, 0.4417, 0.4982]], "relaxed_in": "r²SCAN", "starting_structure": "a measured one from the Crystallography Open Database"}, "notes_on_the_results": {"notes": ["Band gap by evGW₀: 4.12 eV, indirect, from Γ to the zone-boundary point k = (0, 0.5, 1). The least direct gap is 4.25 eV, at Γ. In r²SCAN the valence-band top lies elsewhere, at a point near k = (0.53, 0, 0.11). Here k is in the reciprocal axes of the conventional cell.", "Between the two edge states r²SCAN gives a gap of 2.54 eV, one step of GW from it gives 3.82 and evGW₀ gives 4.12.", "One step keeps only the share Z of the correction, 0.75 at the top and 0.80 at the bottom.", "Convergence: the first step is our DFT code's, extrapolated in its k-mesh, and with that program's own correction for its incomplete basis, which VASP's cycles lack. What the cycles add to it is VASP's, on 16 k-points with the screening cut off at 100 eV. The numerical error is about ±0.28 eV, its largest part from the first step. That error's share from the basis isn't measured for this crystal, but is taken as 40% of G₀W₀'s correction for it, and at least 0.25 eV, with more for the cycles.", "The compact d levels of Ag converge very slowly with the basis in GW, so where they form a band edge, the gap rests on our DFT code's correction for that basis, and may be off by a few tenths of an eV. Spin–orbit coupling narrows r²SCAN's gap by 0.06 eV, which isn't included."], "on_the_method": {"caveats": ["The compact d levels of Ag converge very slowly with the basis in GW, so where they form a band edge, the gap rests on our DFT code's correction for that basis, and may be off by a few tenths of an eV.", "The numerical error is about ±0.28 eV, its largest part from the first step. That error's share from the basis isn't measured for this crystal, but is taken as 40% of G₀W₀'s correction for it, and at least 0.25 eV, with more for the cycles."], "uncertainty_of_the_calculation": {"band gap": "0.28 eV"}}}, "run_times": {"this_calculation": ["Our DFT code, G₀W₀@r²SCAN quasiparticle energies with their ground state, 2 runs (10 atoms, 325 bands, 100 eV screening cutoff): 9 s (16 k-points) and 54 s (4×4×4 k-mesh) on 4 vCPUs (AMD EPYC).", "Our DFT code, G₀W₀@r²SCAN quasiparticle energies without the basis correction, with their ground state (10 atoms, 4×4×4 k-mesh, 325 bands, 100 eV screening cutoff): 74 s on 4 vCPUs (Intel Xeon).", "Our DFT code, G₀W₀@r²SCAN quasiparticle energies with the basis correction, with their ground state (10 atoms, 4×4×4 k-mesh, 246 bands, 100 eV screening cutoff): 65 s on 4 vCPUs (Intel Xeon).", "Our DFT code, r²SCAN single point with band energies, 2 runs (10 atoms, 4×4×4 k-mesh): 4 s (bands at 7 k-points) and 6 s (bands at 2 k-points) on 4 vCPUs (AMD EPYC).", "Our DFT code, r²SCAN+SOC single point with band energies (10 atoms, 4×4×4 k-mesh, with a search for the band edges over many further k-points): 14 s on 16 vCPUs (AMD EPYC)."]}}